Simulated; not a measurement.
{"formula": "Y3MgGa", "space_group": "Cmcm", "property": "orbital make-up of the electronic states", "method": {"name": "r²SCAN, with Löwdin's projections of the states", "program": "our DFT code", "known_error": "In our tests on 61 crystals, our DFT code and VASP agreed within 0.05 eV on a centre and 1 point on a share nine times in ten, but another choice of orbitals often changes a share by 10 to 60% of itself, and typically moves a centre by 0.1 eV, or by 0.3 for an early metal's d and 0.7 for a metal's p."}, "notes": ["Our DFT code projects the states on free atoms' orbitals, made orthogonal by Löwdin's method, and our own script averages over energy, so counts and shares are approximate."], "caution": "The crystal's structure or ground state is in some doubt; see the notes after the results.", "values": {"filled_shells": null, "shares_at_the_fermi_level_percent": null}, "structure": {"cell": {"a": 5.146, "b": 19.874, "c": 5.179}, "sites": [["Y", "4c", 0, 0.0631, 0.25], ["Y", "4c", 0, 0.2496, 0.25], ["Y", "4c", 0, 0.4354, 0.25], ["Mg", "4c", 0, 0.843, 0.25], ["Ga", "4c", 0, 0.6603, 0.25]], "relaxed_in": "r²SCAN", "starting_structure": "a calculated one from the Alexandria database"}, "ground_state": {"method": "r²SCAN", "program": "our DFT code", "energy_above_hull_meV_per_atom": 64, "magnetic_order": "antiferromagnetic"}, "notes_on_the_results": {"notes": ["A run for this analysis departs from the ground state's: a moment differs by 0.32 μB. So one of the two isn't converged, or they are in different states. For that reason its figures, which follow, don't count as the crystal's values. Filled states per atom, of the shells that this analysis covers, with their centre, and in brackets their mean energies around the 10% and the 90% mark: Y 4d, 2.2 electrons at −1.29 eV (−3.78 to −0.22); Ga 4s, 1.3 electrons at −6.24 eV (−6.92 to −4.05); Ga 4p, 2.7 electrons at −1.85 eV (−3.74 to −0.58). Energies are from the Fermi level, and states are counted down to −17 eV. A shell may have gaps between its marks, and a little weight in a distant band can pull either one far out. The d shell of Y is wide enough to take in part of its neighbours' states, so its count can be too high.", "A run for this analysis departs from the ground state's: a moment differs by 0.32 μB. So one of the two isn't converged, or they are in different states. For that reason its figures, which follow, don't count as the crystal's values. States at the Fermi level, per eV and per atom of each element: Y 4d 0.764, Ga 4s 0.012 and Ga 4p 0.219. So the states there are 80% Y 4d, 8% Ga 4p and 12% in other orbitals. The d shell of Y is wide enough to take in part of its neighbours' states, so its share can be too high. All the states, of both spins, per eV and atom: 0.573 at the Fermi level. Below it they average 0.810 over 0.3 eV and 0.824 over 1.5 eV, and above it 1.085 and 0.826. Within 1.5 eV of the Fermi level, and averaged over about 0.1 eV, that density is highest (1.44) at the upper end of that range. It is lowest (0.50) at +0.50 eV.", "The remaining notes are on the crystal's structure and ground state.", "Only some starts reach its moments, and DFT often gives such a metal moments that the real one lacks, so this one's may not be real."]}, "run_times": {"this_property": ["Our DFT code, r²SCAN single point with density of states, 4 runs (20 atoms, 637-point k-mesh for the density of states, spin-polarised): from 2.8 min (112 k-points) to 6.0 min (396 k-points) on 16 vCPUs (AMD EPYC), summing to 18 min."]}}